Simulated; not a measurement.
{"formula": "Nb2P4O15", "space_group": "P2_1", "property": "doping limits", "method": {"name": "r²SCAN supercells of the charged native defects, at one k-point, corrected for their size, and set against HSE06's band edges", "program": "VASP 6.6.1, with our DFT code for the band edges and the permittivity, and pydefect 0.10.1 for the correction", "known_error": "Where two crystals' limits differed by 0.75 eV or more, the one with the lower value had reached the higher measured carrier density in 26 of 26 p-type pairs, mostly against three oxides, and 36 of 47 n-type ones, and in wide gaps the limits can be too hopeful by 0.7 eV or more."}, "notes": ["A limit is the Fermi level at which the first of these native defects costs nothing, and says nothing of whether a dopant dissolves or is shallow.", "The remaining notes are on the crystal's structure and ground state.", "In a wide-gap oxide of Ti, V, Nb, Ta, Mo or W, the gap in r²SCAN is typically 0 to 15% below the measured edge of absorption, by our tests."], "caution": "Some of these results are doubtful; see the notes after them.", "structure": {"cell": {"a": 8.435, "b": 6.649, "c": 10.951, "beta": 105.79}, "sites": [["Nb", "2a", 0.1961, 0, 0.4017], ["Nb", "2a", 0.2158, 0.9766, 0.8975], ["P", "2a", 0.1732, 0.6731, 0.1432], ["P", "2a", 0.1901, 0.2971, 0.6577], ["P", "2a", 0.413, 0.6149, 0.6113], ["P", "2a", 0.4163, 0.3512, 0.1456], ["O", "2a", 0.0153, 0.5566, 0.094], ["O", "2a", 0.0355, 0.4152, 0.5983], ["O", "2a", 0.1606, 0.2149, 0.3159], ["O", "2a", 0.1707, 0.809, 0.7769], ["O", "2a", 0.1735, 0.809, 0.2534], ["O", "2a", 0.1993, 0.2271, 0.7909], ["O", "2a", 0.2193, 0.1273, 0.5739], ["O", "2a", 0.2218, 0.7826, 0.0376], ["O", "2a", 0.2815, 0.7108, 0.5113], ["O", "2a", 0.3089, 0.1986, 0.0661], ["O", "2a", 0.319, 0.5193, 0.1975], ["O", "2a", 0.3451, 0.4425, 0.6823], ["O", "2a", 0.4463, 0.0215, 0.4294], ["O", "2a", 0.464, 0.957, 0.9143], ["O", "2a", 0.4818, 0.7692, 0.7213]], "relaxed_in": "r²SCAN", "starting_structure": "a calculated one from the Materials Project"}, "values": {"host_band_gap_eV": 5.34, "p_type_limit_above_valence_band_eV": 2.06, "n_type_limit_below_conduction_band_eV": 0.35, "growth_for_these_limits": "the best for each doping", "are_only_lower_bounds": true}, "ground_state": {"method": "r²SCAN", "program": "our DFT code", "energy_above_hull_meV_per_atom": 15, "magnetic_order": "none"}, "notes_on_the_results": {"notes": ["The limits are from vacancies of Nb, P and O; the vacancy of a whole P₄O₁₃ ion; interstitial Nb, P and O; the antisites O on Nb, O on P, Nb on O and P on O. Of the sites of Nb, P and O, only three each were calculated. Net charges are in brackets, with any spin. With its electrons paired, each is taken at its usual charges, or, if it has none, at growing charges of both signs, up to one that is too great for it, and beyond 4 only as far as its ions' full charges lead. Unpaired electrons are tried where one of those states has a level for them. A listed state needn't be the defect's stable one anywhere in the gap, and at a high charge may include carriers that the host traps beside it. No molecular ion was calculated as an interstitial. The supercell has 84 atoms, and its images lie 10.7 Å apart. There, at one mean-value k-point, away from Γ, VASP relaxed 178 defect structures with PBEsol, and then, with r²SCAN, each defect's best at each charge that it held. A relaxation stops, often at its first step in the second functional, once it is predicted to gain under 4 meV more in the first or 8 meV in the second, and that gain is counted. One that runs out of steps may have up to 50 meV left. The size correction (after Kumagai and Oba) uses a static permittivity of 6.6 to 8.3 by axis.", "Aligned by the mean electrostatic potential, HSE06's valence-band top lies 0.81 eV below r²SCAN's, and its conduction-band bottom 0.46 eV above r²SCAN's, whose gap is 4.08 eV with the supercell's settings. HSE06 can make a gap this wide too narrow, and both limits too hopeful. In our tests the limits were up to 0.7 eV too hopeful in main-group oxides and nitrides, and the gaps fell shortest in salts, while those of titanates and a tantalate were about right. The chemical potentials are bounded by the crystal's competing phases, calculated in our DFT code with r²SCAN at 0 K, and by O₂ at 1000 K and 1 bar, with free energies from CODATA and the NIST-JANAF tables. Any lower form of its own formula is ignored. These energies put the crystal 15 meV per atom above its competing phases of other formulas, which is within the functional's error, so it is taken as level with them, which narrows the chemical potentials' range or fixes them.", "p-type limit: 2.06 eV, counted from the valence-band top into the gap. With the Fermi level there, the O vacancy (2+) costs nothing. This is with chemical potentials, counted from the elements at 0 K, of −8.82 eV for Nb, −4.66 eV for P and −1.10 eV for O, in equilibrium with O₂ gas at 1000 K and 1 bar, solid P₂O₅ from the Materials Project and solid Nb₅O₂(PO₄)₇.", "In that growth, with the Fermi level at the valence-band top, the formation energies, in the order in which the donors would pin it, are −4.13 eV for the O vacancy (2+), −5.01 eV for interstitial Nb (5+), −3.55 eV for interstitial Nb (4+, spin 1/2), −4.03 eV for P on O (5+), −2.52 eV for P on O (4+, spin 1/2), −4.18 eV for Nb on O (7+), −0.48 eV for the O vacancy (+, spin 1/2), −1.74 eV for Nb on O (5+), −0.62 eV for P on O (3+), 0.08 eV for Nb on O (4+, spin 1/2), 1.93 eV for Nb on O (3+), 1.54 eV for P on O (2+, spin 1/2), 5.70 eV for Nb on O (2+, spin 1/2), 5.74 eV for O on Nb (2+, spin 3/2), 4.33 eV for P on O (+), 6.55 eV for O on Nb (+, spin 1), 7.37 eV for O on P (+) and 9.14 eV for Nb on O (+). For the P₄O₁₃ vacancy (6+), a lower form of interstitial Nb (5+), interstitial P (5+), a lower form of O on Nb (+, spin 1), O on Nb (3+), O on P (3+), a lower form of Nb on O (4+, spin 1/2), Nb on O (6+), a lower form of P on O (5+) and P on O (7+) there is only a rough estimate from PBEsol, by which each would pin the Fermi level later. Around the O vacancy (2+), one O atom nearby moves 1.7 Å, to lie between two empty sites, and then has 1 P at 1.58 Å and 1 Nb at 2.03 Å, while 2 other O atoms move 1.1 to 1.2 Å.", "n-type limit: 0.35 eV, counted from the conduction-band bottom into the gap. With the Fermi level there, interstitial O (2−) costs nothing. This is with chemical potentials, counted from the elements at 0 K, of −5.25 eV for Nb, −1.10 eV for P and −2.53 eV for O, in equilibrium with solid P₂O₅ from the Materials Project, solid Nb₅O₂(PO₄)₇ and solid Nb₂(PO₄)₃ from the Materials Project.", "In that growth, with the Fermi level at the conduction-band bottom, the formation energies, in the order in which the acceptors would pin it, are −0.69 eV for interstitial O (2−), 1.16 eV for the Nb vacancy (5−), 3.13 eV for the Nb vacancy (4−, spin 1/2), 4.87 eV for O on Nb (5−), 5.22 eV for the P vacancy (5−), 4.71 eV for O on Nb (4−, spin 1/2), 5.80 eV for the P vacancy (4−, spin 1/2), 4.82 eV for O on Nb (3−, spin 1), 8.76 eV for O on P (5−), 7.61 eV for O on P (4−, spin 1/2), 2.31 eV for interstitial O (−, spin 1/2), 8.13 eV for O on P (3−), 3.07 eV for P on O (−), 6.73 eV for O on Nb (2−, spin 1/2), 8.70 eV for O on P (2−, spin 1/2), 8.94 eV for Nb on O (−), 9.65 eV for O on Nb (−) and 10.96 eV for O on P (−). Where a defect costs more at a greater charge, by these energies it never takes that charge with the Fermi level in the gap. For a lower form of the Nb vacancy (5−), a lower form of the P vacancy (5−), a lower form of O on P (5−) and a lower form of P on O (−) there is only a rough estimate from PBEsol, by which each would pin the Fermi level later. Interstitial O (2−) has 1 P at 1.52 Å and 1 Nb at 2.18 Å, and one P atom has moved 1.2 Å towards it.", "O on P (2+) and Nb on O (8+) are left out, since each doesn't hold that charge here, and takes electrons from the valence band or from distant atoms. O on Nb (7−), O on Nb (6−), O on P (7−), O on P (6−), Nb on O (3−), Nb on O (2−), P on O (3−) and P on O (2−) are left out, since each doesn't hold that charge here, and gives electrons to the conduction band or to distant atoms. Whether a defect holds a charge was tested only in PBEsol or r²SCAN, so a state that is left out might be held with the Fermi level between r²SCAN's band edge and HSE06's. The n-type limit lies beyond r²SCAN's own band edge, so such a state could pin the Fermi level sooner. Nb on P wasn't calculated, being neutral at the ions' usual charges. But such an added ion may take another charge, so a limit may be too hopeful. One of the runs for each of O on P (+), O on Nb (5−), O on Nb (7−), O on P (5−) and O on P (7−) gave no usable energy, so a cheaper form may have been missed. A hole or an electron in a wide orbital that is made of a band's own states is taken to move with that band's edge from r²SCAN to HSE06. The formation energies above include that change, which is 0.46 eV for Nb on O (2+, spin 1/2).", "A self-trapped electron in the perfect crystal, which isn't counted here, costs nothing with the Fermi level 0.84 eV below the conduction-band bottom, so by this method it pins the Fermi level there first.", "The remaining notes are on the crystal's structure and ground state.", "The crystal's relaxation began in space group P1 with 42 atoms in the primitive cell, and ended within 0.03 Å of the higher symmetry of space group P2_1."]}, "run_times": {"this_property": ["Our DFT code, r²SCAN single point, 2 runs (42 atoms): 22 s (18 k-points) and 73 s (72 k-points) on 16 vCPUs (Intel Xeon).", "Our DFT code, HSE06 single point with band energies (42 atoms, 12 k-points, bands at 1 k-point): 7.6 min on 16 vCPUs (Intel Xeon).", "Our DFT code, r²SCAN single point with band energies (42 atoms, 45 k-points, bands at 4 k-points): 46 s on 16 vCPUs (Intel Xeon).", "Our DFT code, r²SCAN DFPT Γ-point phonons, permittivity and Born charges with their ground state (42 atoms, 18 k-points, further k-points of its own for the field's response): 4.5 min on 16 vCPUs (AMD EPYC).", "pydefect, finite-size charge corrections, 206 runs: 1 to 4 s each on 4 vCPUs, summing to 7.3 min.", "Its runs, timed or not, include those on the perfect crystal, and any on an element, but not those behind its hull of competing phases."]}}